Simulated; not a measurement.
{"material": "amorphous SiO₂/largely crystalline HfO₂ with an oxide layer of 50% Ge and 50% Ra", "family": "dipole layers between amorphous silica and largely crystalline hafnia", "design": {"dopant": "Ra", "codopant": "Ge", "share": 50}, "added_cations_1e14_per_cm2": {"Ge": 3.63, "Ra": 3.63}, "method": "Learned potentials made this structure. NEP89 quenched the two films, and PET-MAD relaxed them, and then, with every mass set to 25 u, melted the middle of the stack at 5000 K, held it at 3200 K for 4.5 ps, cooled it to 1400 K in 9 ps and then to 100 K, and relaxed it. r²SCAN at 500 eV (PAW, Γ point, dipole correction) then relaxed it for up to 12 steps, towards 0.12 eV/Å. Atoms tagged 0 stayed where the potentials put them, and those tagged 2 moved as one body. The undoped stacks' and crystalline oxides' values were calculated beforehand in the DFT code, with the same PAW files. A threshold shift is the vacuum step of a blank, which is the same stack with a layer of HfO₂, less this stack's.", "check_against_measurements": "This method missed its check: for six elements, differences between mean shifts were 0.32 V off, where 0.25 was allowed and predicting no change gives 0.44. That supports a large change's direction, and not its size. The other quantities are unchecked. No measured shift was compared for Ge. No measured shift was compared for Ra.", "limits": "There is no silicon channel, gate metal or fixed charge, and the layer was put at the interface by hand. The potentials have no explicit long-range electrostatics. PET-MAD's energies favour large dipoles more than r²SCAN's do, so it probably exaggerates differences between layers. The slab's free faces can set its gap. The melt's height is fixed by an assumed volume for each oxide, which the added thickness mostly repeats.", "note": "This is one small glass. Its step scatters from glass to glass by 0.6 to 1.2 V, depending on the layer, so only the mean of many is a prediction. A state's shares are as the DFT code divides it among the atoms, and another division would give other shares.", "zero_of_the_shifts": "The blank only adds HfO₂ to HfO₂, which should shift nothing, yet its vacuum step lies 0.26 ± 0.05 V from that of the stack with no layer, for an unknown cause. So the zero of these shifts is unsure by about that much, and those from the blank were mostly more negative than the measured ones.", "threshold_shift_of_all_cells_V": {"mean": -0.895, "standard_error": 0.082, "cells": 118, "mean_from_the_stack_with_no_layer": -0.644}, "r2SCAN": {"vacuum_step_hafnia_less_silica_eV": -0.553, "slab_gap_eV": 3.568, "highest_filled_state_shares": {"Si": 0.0, "O": 0.94, "Hf": 0.03, "Ge": 0.02, "Ra": 0.01}, "lowest_empty_state_shares": {"Si": 0.0, "O": 0.38, "Hf": 0.51, "Ge": 0.0, "Ra": 0.11}, "threshold_shift_V": -1.539, "largest_force_left_eV_per_angstrom": 0.098, "dopants": {"Ge": {"effective_coordination_number": 4.16, "oxygen_bond_angstrom": 1.774, "share_of_its_oxygens_on_Si": 0.12, "share_of_its_oxygens_on_Hf": 0.76}, "Ra": {"effective_coordination_number": 6.03, "oxygen_bond_angstrom": 2.793, "share_of_its_oxygens_on_Si": 0.32, "share_of_its_oxygens_on_Hf": 0.73}}, "Si_O_Si_bridges": 44, "oxygens_on_one_Si": 8, "O_O_bonds": 0}, "structure_from_the_learned_potentials": {"cell_angstrom": [10.5, 10.5, 30.0], "elements": "Si O Si Si Si O O O O Si O O Si O O O O O Si O O Si O O Si Si O Si O Si O O O O Si O O Si O Si O O O Si Si O Si Si Si O Si O O O Si O O O O O O O O Si O O O O O Si O O O Hf Hf Hf Hf Hf Hf O Hf O Hf O O O O O Hf Hf O O O O Hf O O O Hf O O O O O Hf O O O O Hf Hf Hf Hf O O O O O O O O Hf O Hf O O O Hf O O O O Hf O O O O Hf O Hf O O Hf O O O O O Ge O O Ra Ge O O Ge O Ra Ge O Ra Ra O O", "tags": "11110110001110111110001100100110001001000111100100111100011001000011011112122121111121212221122221111212121121221211221111211221112211222222122211111111111111111111", "positions_angstrom": [[0.373, 7.472, 11.294], [8.147, 10.333, 12.232], [8.312, 8.748, 12.015], [2.692, 7.959, 9.468], [8.864, 7.868, 6.516], [9.803, 1.953, 11.99], [1.89, 7.878, 10.892], [5.533, 2.681, 6.853], [7.373, 4.471, 6.213], [2.384, 2.802, 9.069], [2.106, 5.273, 14.271], [9.307, 4.01, 10.532], [4.712, 4.7, 11.854], [10.433, 10.126, 8.744], [7.456, 7.834, 13.007], [8.645, 1.16, 9.91], [9.997, 7.072, 9.987], [3.149, 1.595, 9.834], [8.446, 7.317, 9.517], [9.747, 3.645, 5.564], [7.304, 3.575, 8.657], [9.928, 2.061, 5.944], [5.674, 5.528, 12.862], [0.627, 6.248, 12.319], [4.35, 5.27, 8.973], [6.373, 3.944, 7.364], [3.479, 9.383, 9.578], [0.784, 9.171, 7.732], [3.167, 4.187, 8.854], [1.732, 5.155, 12.703], [0.91, 3.777, 12.426], [6.188, 0.344, 5.834], [8.029, 0.079, 7.68], [1.421, 7.861, 8.417], [0.041, 3.168, 11.185], [2.064, 2.247, 7.605], [4.922, 0.519, 8.187], [5.568, 1.649, 11.971], [10.311, 8.581, 6.595], [8.949, 4.845, 6.346], [3.718, 6.763, 9.052], [0.241, 6.358, 15.822], [9.932, 8.501, 12.12], [8.503, 4.525, 9.212], [4.172, 0.359, 9.585], [1.906, 10.106, 7.049], [2.13, 1.106, 6.472], [8.432, 1.224, 11.493], [5.07, 1.144, 6.687], [5.334, 5.141, 7.704], [3.487, 5.059, 17.754], [3.359, 3.762, 18.673], [5.262, 0.639, 10.743], [7.757, 5.874, 9.705], [7.746, 10.481, 6.074], [3.649, 1.097, 5.888], [9.071, 6.394, 5.841], [5.166, 4.978, 10.335], [4.762, 3.081, 12.105], [9.815, 1.931, 7.573], [0.899, 1.515, 5.474], [6.415, 9.691, 16.038], [9.45, 4.824, 7.903], [9.256, 0.728, 8.512], [8.181, 7.773, 8.001], [7.981, 8.925, 5.634], [3.142, 5.15, 11.934], [7.138, 2.156, 11.821], [8.751, 1.072, 5.357], [1.837, 6.197, 15.601], [7.817, 8.427, 10.497], [1.036, 2.958, 9.95], [1.954, 6.228, 21.019], [7.051, 9.079, 24.214], [6.658, 5.726, 17.142], [8.801, 6.495, 23.115], [5.298, 1.243, 23.112], [7.733, 8.902, 17.27], [5.299, 6.492, 23.116], [1.825, 9.129, 20.465], [7.341, 4.454, 20.623], [4.954, 1.598, 18.148], [5.926, 0.949, 15.124], [5.327, 3.598, 20.578], [1.798, 10.374, 24.584], [8.78, 6.084, 20.883], [0.054, 5.086, 22.636], [6.79, 5.4, 19.07], [0.05, 9.082, 24.215], [1.799, 6.493, 23.12], [0.046, 10.335, 22.631], [2.121, 5.086, 16.807], [1.917, 3.55, 20.858], [3.548, 10.33, 22.628], [0.05, 3.829, 24.217], [7.051, 2.356, 22.825], [1.797, 2.68, 24.64], [8.606, 8.583, 20.805], [10.0, 5.302, 17.389], [0.512, 1.158, 15.43], [0.088, 6.256, 19.104], [8.801, 7.93, 24.642], [6.044, 7.633, 17.3], [5.299, 10.372, 24.585], [4.529, 8.712, 16.322], [0.051, 7.612, 22.825], [9.005, 1.494, 17.384], [8.494, 6.938, 17.866], [8.798, 10.372, 24.589], [10.378, 9.812, 20.539], [8.801, 1.244, 23.114], [3.55, 9.079, 24.213], [3.492, 7.941, 20.052], [1.799, 7.933, 24.643], [9.203, 3.575, 20.759], [9.176, 9.577, 16.022], [7.052, 10.329, 22.629], [3.549, 7.605, 22.827], [5.123, 8.926, 20.529], [7.284, 10.038, 18.746], [4.866, 6.364, 21.02], [6.844, 9.787, 20.629], [0.049, 2.363, 22.822], [9.362, 2.096, 19.214], [9.91, 8.789, 18.806], [7.05, 7.606, 22.826], [8.796, 5.121, 24.586], [3.598, 4.825, 20.556], [8.83, 0.788, 20.879], [8.35, 4.537, 16.733], [5.3, 2.68, 24.639], [3.546, 5.078, 22.633], [0.388, 4.735, 20.551], [5.67, 1.034, 20.851], [7.047, 5.08, 22.631], [3.549, 2.356, 22.825], [5.298, 5.121, 24.589], [3.548, 3.828, 24.216], [8.801, 2.68, 24.642], [1.797, 1.245, 23.111], [0.054, 3.723, 18.562], [5.3, 7.931, 24.64], [7.05, 3.827, 24.214], [1.799, 5.122, 24.596], [7.99, 1.322, 14.797], [5.614, 2.823, 15.215], [0.448, 0.81, 19.36], [4.027, 0.094, 15.777], [5.786, 2.196, 19.488], [3.418, 6.221, 18.875], [2.687, 7.52, 15.806], [1.127, 9.331, 16.951], [6.182, 6.961, 13.869], [7.402, 2.766, 19.299], [4.756, 5.129, 16.791], [9.35, 0.849, 15.798], [7.066, 6.148, 15.112], [7.953, 3.873, 14.15], [9.152, 7.307, 19.577], [5.345, 0.755, 13.263], [2.907, 2.52, 15.438], [2.978, 1.091, 19.717], [3.572, 8.834, 18.186], [4.897, 7.899, 14.442]]}, "structure_after_r2SCAN": {"cell_angstrom": [10.5, 10.5, 30.0], "elements": "Si O Si Si Si O O O O Si O O Si O O O O O Si O O Si O O Si Si O Si O Si O O O O Si O O Si O Si O O O Si Si O Si Si Si O Si O O O Si O O O O O O O O Si O O O O O Si O O O Hf Hf Hf Hf Hf Hf O Hf O Hf O O O O O Hf Hf O O O O Hf O O O Hf O O O O O Hf O O O O Hf Hf Hf Hf O O O O O O O O Hf O Hf O O O Hf O O O O Hf O O O O Hf O Hf O O Hf O O O O O Ge O O Ra Ge O O Ge O Ra Ge O Ra Ra O O", "tags": "11110110001110111110001100100110001001000111100100111100011001000011011112122121111121212221122221111212121121221211221111211221112211222222122211111111111111111111", "positions_angstrom": [[0.386, 7.434, 11.324], [8.197, 10.304, 12.245], [8.318, 8.708, 12.066], [2.692, 7.958, 9.474], [8.864, 7.868, 6.516], [9.811, 1.947, 11.985], [1.886, 7.876, 10.888], [5.533, 2.681, 6.853], [7.373, 4.471, 6.213], [2.384, 2.802, 9.069], [2.049, 5.166, 14.39], [9.327, 4.016, 10.524], [4.74, 4.682, 11.896], [10.433, 10.126, 8.744], [7.459, 7.816, 13.07], [8.648, 1.145, 9.912], [10.004, 7.045, 10.006], [3.15, 1.59, 9.818], [8.454, 7.313, 9.533], [9.747, 3.645, 5.564], [7.304, 3.575, 8.657], [9.928, 2.061, 5.944], [5.722, 5.501, 12.889], [0.698, 6.237, 12.357], [4.35, 5.27, 8.973], [6.373, 3.944, 7.364], [3.48, 9.384, 9.575], [0.784, 9.171, 7.732], [3.167, 4.187, 8.854], [1.753, 5.115, 12.802], [0.926, 3.764, 12.429], [6.188, 0.344, 5.834], [8.029, 0.079, 7.68], [1.421, 7.861, 8.417], [0.053, 3.168, 11.197], [2.064, 2.247, 7.605], [4.922, 0.519, 8.187], [5.579, 1.608, 12.023], [10.311, 8.581, 6.595], [8.949, 4.845, 6.346], [3.718, 6.763, 9.052], [0.291, 6.251, 16.061], [9.937, 8.448, 12.15], [8.507, 4.522, 9.219], [4.181, 0.358, 9.598], [1.906, 10.106, 7.049], [2.13, 1.106, 6.472], [8.449, 1.195, 11.506], [5.07, 1.144, 6.687], [5.334, 5.141, 7.704], [3.532, 4.841, 17.915], [3.405, 3.525, 18.806], [5.255, 0.629, 10.764], [7.754, 5.872, 9.691], [7.746, 10.481, 6.074], [3.649, 1.097, 5.888], [9.071, 6.394, 5.841], [5.138, 4.977, 10.354], [4.81, 3.061, 12.125], [9.815, 1.931, 7.573], [0.899, 1.515, 5.474], [6.379, 9.62, 16.351], [9.45, 4.824, 7.903], [9.256, 0.728, 8.512], [8.181, 7.773, 8.001], [7.981, 8.925, 5.634], [3.175, 5.128, 12.047], [7.152, 2.107, 11.846], [8.751, 1.072, 5.357], [1.872, 6.035, 15.787], [7.829, 8.399, 10.535], [1.037, 2.948, 9.948], [1.992, 5.986, 21.211], [7.083, 8.81, 24.407], [6.691, 5.55, 17.277], [8.833, 6.226, 23.308], [5.33, 0.974, 23.305], [7.756, 8.744, 17.457], [5.33, 6.223, 23.309], [1.845, 8.877, 20.681], [7.347, 4.238, 20.791], [5.024, 1.325, 18.32], [5.834, 0.75, 15.242], [5.336, 3.341, 20.767], [1.829, 10.105, 24.776], [8.778, 5.856, 21.051], [0.086, 4.817, 22.829], [6.812, 5.117, 19.183], [0.082, 8.812, 24.408], [1.83, 6.224, 23.312], [0.078, 10.066, 22.824], [2.178, 4.876, 16.939], [1.922, 3.318, 21.014], [3.579, 10.062, 22.821], [0.082, 3.56, 24.41], [7.082, 2.087, 23.018], [1.829, 2.411, 24.833], [8.648, 8.348, 21.008], [9.99, 5.144, 17.571], [0.394, 1.103, 15.584], [0.118, 6.058, 19.312], [8.833, 7.661, 24.835], [6.091, 7.453, 17.432], [5.33, 10.102, 24.778], [4.542, 8.547, 16.528], [0.082, 7.343, 23.017], [8.966, 1.292, 17.597], [8.504, 6.732, 18.07], [8.829, 10.103, 24.782], [10.419, 9.593, 20.699], [8.832, 0.975, 23.307], [3.582, 8.81, 24.406], [3.505, 7.69, 20.244], [1.831, 7.664, 24.836], [9.215, 3.349, 20.979], [9.15, 9.421, 16.186], [7.083, 10.06, 22.822], [3.58, 7.336, 23.02], [5.155, 8.657, 20.713], [7.344, 9.823, 18.977], [4.906, 6.083, 21.214], [6.868, 9.537, 20.833], [0.081, 2.094, 23.015], [9.39, 1.875, 19.417], [9.948, 8.588, 18.97], [7.082, 7.337, 23.018], [8.828, 4.852, 24.779], [3.614, 4.553, 20.727], [8.871, 0.555, 21.089], [8.384, 4.4, 16.8], [5.331, 2.41, 24.832], [3.578, 4.81, 22.826], [0.393, 4.509, 20.734], [5.713, 0.787, 21.044], [7.079, 4.811, 22.824], [3.58, 2.087, 23.018], [5.329, 4.852, 24.782], [3.58, 3.559, 24.409], [8.833, 2.411, 24.835], [1.828, 0.976, 23.304], [-0.02, 3.557, 18.753], [5.332, 7.662, 24.832], [7.082, 3.558, 24.407], [1.831, 4.854, 24.788], [7.898, 1.144, 14.97], [5.486, 2.603, 15.381], [0.489, 0.603, 19.55], [3.97, -0.114, 15.886], [5.821, 1.954, 19.666], [3.454, 5.979, 19.06], [2.758, 7.334, 15.984], [1.154, 9.246, 17.063], [6.223, 6.9, 13.976], [7.435, 2.531, 19.523], [4.798, 4.972, 16.952], [9.26, 0.7, 15.978], [7.08, 6.04, 15.204], [7.78, 3.679, 14.259], [9.197, 7.11, 19.762], [5.365, 0.707, 13.304], [2.8, 2.347, 15.697], [3.071, 0.763, 19.927], [3.581, 8.628, 18.389], [4.967, 7.859, 14.574]]}, "run_times": ["melt and quench of 2 cells with the learned potential PET-MAD, 64 runs (164 atoms): 2,034 to 4,594 s each on 4 vCPUs (AMD EPYC, Intel Xeon).", "r²SCAN relaxation, 128 runs (164 atoms): 271 to 3,019 s each on 16 vCPUs (AMD EPYC, Intel Xeon).", "HSE06 single point, 4 runs (164 atoms): 438 to 837 s each on 16 vCPUs (AMD EPYC, Intel Xeon)."]}